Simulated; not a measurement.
{"material": "amorphous Si₆₀Al₂₃Ca₁₇ oxynitride with 59% N", "nominal_atomic_percent": {"Al": 9.9, "Ca": 7.31, "N": 33.62, "O": 23.36, "Si": 25.81}, "how_its_cells_were_made": "The learned potential PET-MAD-S 1.6 cooled 6 melts of about 101 atoms (starting temperature 3600 to 4300 K) at 79 to 95 K/ps, with its pressure corrected to DFT's, to 45% of their starting temperature, and then to 300 K in a few ps. VASP, in r²SCAN+rVV10 without spin, then relaxed each glass's atoms and volume at 0 K. Springs kept the hot anions from pairing. So fast a quench leaves more disorder than a real glass has, and the composition may really crystallise or unmix.", "cell": "Number 4 of 6. One cell's values scatter about the glass's.", "atoms_in_the_cell": {"Al": 10, "Ca": 8, "N": 34, "O": 24, "Si": 26}, "structure": {"method": "A learned potential's quench, last relaxed in r²SCAN+rVV10 by our DFT code.", "cubic_cell_side_angstrom": 10.736, "positions_angstrom": {"Al": [[7.93, 6.35, 8.43], [3.91, 7.13, 8.65], [5.28, 3.47, 4.45], [4.58, 3.89, 9.37], [5.76, 2.67, 7.03], [9.11, 9.3, 2.61], [9.81, 6.05, 3.89], [9.52, 7.71, 10.72], [8.77, 1.87, 10.46], [0.02, 6.28, 7.27]], "Ca": [[1.8, 1.41, 9.59], [0.91, 8.9, 5.35], [9.47, 3.46, 6.43], [3.56, 4.85, 2.14], [2.59, 1.65, 5.04], [3.39, 8.84, 0.34], [9.97, 2.85, 2.27], [6.53, 10.61, 0.76]], "N": [[9.72, 9.91, 4.21], [0.14, 8.12, 7.42], [5.5, 1.87, 1.53], [4.33, 9.72, 5.32], [7.96, 6.05, 3.94], [2.9, 6.24, 9.93], [9.5, 5.39, 8.25], [6.13, 6.7, 1.74], [1.55, 5.42, 7.65], [7.2, 5.78, 10.01], [6.96, 6.28, 6.8], [2.78, 3.46, 8.73], [9.36, 1.9, 4.64], [2.22, 6.83, 1.67], [7.52, 2.02, 6.69], [2.32, 5.57, 4.14], [0.65, 1.2, 2.98], [6.79, 2.53, 3.88], [1.28, 3.37, 5.8], [1.57, 10.36, 0.69], [2.92, 8.2, 4.08], [0.85, 4.83, 10.39], [0.09, 9.94, 9.15], [8.77, 10.18, 7.08], [4.26, 7.06, 6.75], [5.22, 4.15, 6.12], [5.37, 2.35, 8.81], [9.49, 9.37, 0.88], [3.28, 0.33, 2.93], [6.01, 10.64, 7.72], [7.5, 4.22, 1.77], [0.55, 7.59, 10.21], [5.79, 7.55, 4.46], [9.08, 3.65, 10.39]], "O": [[8.3, 8.15, 5.47], [7.29, 10.73, 4.94], [2.69, 2.04, 1.28], [4.92, 5.39, 8.44], [10.53, 5.71, 5.57], [4.88, 9.12, 2.44], [7.4, 8.97, 2.6], [3.85, 2.86, 3.5], [4.9, 4.79, 0.2], [8.05, 1.63, 1.39], [10.66, 4.52, 3.53], [0.21, 3.12, 8.32], [4.65, 10.68, 10.24], [10.36, 1.22, 0.06], [3.62, 0.4, 7.77], [4.84, 1.56, 5.84], [2.7, 8.58, 8.75], [0.9, 0.34, 5.53], [8.67, 8.08, 9.03], [0.24, 7.38, 3.54], [5.46, 4.87, 3.4], [5.12, 7.56, 10.03], [7.96, 0.84, 9.3], [9.19, 6.21, 0.9]], "Si": [[4.04, 1.78, 2.26], [7.59, 0.6, 7.71], [9.64, 9.16, 8.13], [5.33, 5.65, 6.87], [1.07, 4.71, 4.77], [10.26, 4.33, 9.37], [1.83, 0.69, 1.96], [10.7, 10.32, 0.12], [1.09, 8.5, 8.89], [1.61, 3.74, 7.4], [2.11, 5.0, 9.21], [3.81, 9.65, 3.65], [8.23, 4.96, 0.36], [1.51, 6.42, 0.21], [7.22, 6.94, 5.25], [1.89, 6.96, 3.29], [6.82, 5.44, 2.77], [4.29, 7.93, 5.33], [4.92, 0.71, 8.86], [4.76, 0.08, 6.53], [8.5, 9.75, 5.42], [6.89, 2.58, 2.16], [6.09, 8.03, 2.81], [7.73, 1.63, 4.96], [5.76, 6.24, 0.05], [10.55, 0.73, 4.37]]}}, "density": {"method": "The volume that VASP's r²SCAN+rVV10 gave after the learned potential's quench.", "known_error": "It was 4% from the measured density (root mean square) in 45 oxide glasses and dense films.", "g_per_cm3": 2.93}, "thermal_conductivity": {"method": "Calculated by the harmonic theory of Allen and Feldman, in r²SCAN+rVV10 without spin, by our plane-wave PAW DFT code. That relaxed the cell's atoms again at its volume, to 0.003 eV/Å, and found its force constants by perturbation theory, at 500 eV and Γ. They were interpolated to 4×4×4 wavevectors, with the long-ranged forces of the Born charges. A mode's diffusivity sums its couplings to the others by the heat flux, and we gave that sum's delta function a Gaussian's standard deviation of 1.5 meV, which is four spacings of the lower half of the modes. The modes have Bose–Einstein statistics, and the structure is frozen at every temperature. Anharmonicity, the long free paths of sound waves, any electrons' heat and a film's interfaces are left out.", "known_error": "It usually reads low, and it failed its check on films. For about 55 bulk oxide glasses at room temperature, it gave a median 0.8 of the measured value, and 0.65 to 1.1 for eight in ten. About a quarter of those were measured as diffusivities, which we multiplied by our own heat capacities. For 19 oxide and nitride films the median was 0.8 too, but that range was 0.5 to 1.6, and it predicted the changes between one laboratory's films no better than assuming none. In–Zn and In–Ga–Zn oxides read 0.45 to 0.75, and no oxide of Hf or Zr could be checked. Other temperatures are nearly unchecked, and the cold values can be much lower still, as Si₃N₄'s was at 100 K.", "at_300_k_w_per_m_k": 1.05, "along_x_y_and_z_at_300_k_w_per_m_k": [1.06, 0.997, 1.1], "by_temperature_w_per_m_k": {"100 K": 0.434, "150 K": 0.664, "200 K": 0.835, "250 K": 0.96, "300 K": 1.05, "400 K": 1.18, "500 K": 1.25, "600 K": 1.3}}, "dielectric_response": {"method": "Perturbation theory in r²SCAN+rVV10 by our DFT code, on a shifted 2×2×2 mesh, with the ions' part from the harmonic modes at Γ. One soft mode can dominate that part in a cell.", "known_error": "These weren't themselves checked against measurements. In 356 oxide cells both constants were a median 2% above those of a method in VASP, whose static constant erred by about 25% against measured oxides. That one was 1.6 to 1.8 times too high for five of nine films with much La or Zr, and only 0.4 to 0.6 of the four highest measured constants, those of Nb₂O₅, SrTa₂O₆, LaLuO₃ and a bismuth borate.", "electronic_dielectric_constant": 3.43, "static_dielectric_constant": 8.9, "mean_born_charges_e": {"Al": 2.74, "Ca": 2.45, "N": -2.3, "O": -1.99, "Si": 3.03}}, "run_times": ["r²SCAN+rVV10 relaxation, perturbation theory with a field and Allen–Feldman sums in our DFT code (102 atoms): 373 s on 16 vCPUs (AMD EPYC)."]}